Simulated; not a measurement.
{"formula": "Na2SmBiS4", "space_group": "P2/m", "property": "refractive index and optical absorption", "method": {"name": "r²SCAN by independent particles, moved to HSE06's gap, without excitons, local fields, phonons or spin–orbit coupling", "program": "Our DFT code (and our DFT code for the ground state's spin–orbit coupling)", "known_error": "We have no test with 4f electrons held in the core, and in our tests on 54 other crystals with direct gaps over 1.2 eV, it missed the refractive index measured below the gap by 3% on average."}, "notes": ["If p, d or f levels of Bi form a band edge, spin–orbit coupling mixes them, which can shrink the spread between polarisations. The 4f electrons of Sm are held in the core, so every transition from or to them is missing, and the real crystal can absorb light below these onsets.", "The onsets share the error of HSE06's gap. In our tests on 56 compounds of Tl, Pb or Bi, HSE06 without spin–orbit coupling missed the measured gap by 0.5 eV on average, and was usually too wide.", "Coordinates of k are in the reciprocal axes of the conventional cell.", "The remaining notes are on the crystal's structure and ground state.", "Sm is calculated as trivalent, with its 4f electrons held in the core, so their moment and levels are left out. Its PAW file is pslibrary's, regenerated with an added f projector that was set by agreement with VASP.", "Sm's empty 4f level may really lie below the conduction band, and narrow the gap.", "Without spin–orbit coupling, the gap in r²SCAN of a compound of Pb, Bi or Po can be far wider than the real one, as it is in PbTe and Bi₂Te₃.", "With spin–orbit coupling a gap in r²SCAN is usually too narrow, so it needn't be nearer the real one than the gap without."], "values": {"refractive_index_at_long_wavelengths": 2.54, "electronic_permittivity": 6.45, "refractive_index_at_589_nm": 2.74, "refractive_index_at_589_nm_by_polarisation": {"nearly perpendicular to the ab plane": 2.58, "at 5° from a": 2.81, "along b": 2.84}, "birefringence_at_long_wavelengths": 0.187, "birefringence_at_589_nm": 0.256, "abbe_number": 9.6, "onset_of_direct_absorption_at_1_per_μm_eV": 3.03, "onset_above_band_gap_eV": 0.36, "onset_of_direct_absorption_at_10_per_μm_eV": 3.62, "direct_absorption_at_589_nm_per_μm": 0, "efficiency_of_an_ideal_solar_cell_0.5_μm_thick_by_direct_absorption_percent": 4.1}, "structure": {"cell": {"a": 7.043, "b": 4.054, "c": 7.071, "beta": 109.32}, "sites": [["Na", "1a", 0, 0, 0], ["Na", "1e", 0.5, 0.5, 0], ["Sm", "1f", 0, 0.5, 0.5], ["Bi", "1g", 0.5, 0, 0.5], ["S", "2m", 0.243, 0, 0.7336], ["S", "2n", 0.2521, 0.5, 0.2631]], "relaxed_in": "r²SCAN", "starting_structure": "a calculated one from the Alexandria database"}, "ground_state": {"method": "r²SCAN", "program": "Our DFT code, and our DFT code for spin–orbit coupling", "energy_above_hull_meV_per_atom": 0, "magnetic_order_without_4f_moments": "none"}, "notes_on_the_results": {"notes": ["Every transition is moved up by 0.33 eV, which makes the least direct gap 2.87 eV, as in HSE06. The band gap in HSE06 is 2.67 eV, and without phonons nothing is absorbed between the two.", "The transition across r²SCAN's least direct gap, at the zone-boundary point k = (0.5, 0, 0), is allowed: its Kane energy 2|p|²/m is 1.33 eV, as a mean over polarisations.", "Some polarisation reaches 1 per μm at 2.89 eV, and at 3.34 eV all of them do, a spread of 0.45 eV. The first polarisation lies nearly perpendicular to the bc plane and the last along b, 90° apart.", "Up to 10 eV, the mean ε₂, smoothed by 0.1 eV, has a peak of 13 at 4.6 eV.", "The mean indices, the absorption, its onsets and the efficiency are from n and k averaged over the three principal polarisations, whose permittivities are the eigenvalues of the complex tensor. The electronic permittivity is the mean of those eigenvalues in the static limit, and so needn't be the mean index squared.", "Sunlight (AM1.5G) offers 4.3 mA/cm² above the band gap of 2.67 eV, of which a film 500 nm thick on a mirror, with no reflection at its front, absorbs 1.9 by direct transitions. With only the radiative loss of a perfect absorber with that gap, a film's efficiency would be 4.1%.", "Spin–orbit coupling, which is left out, narrows the least direct gap by an estimated 0.51 eV, and may move the onsets by as much. The Abbe number would be lower, with the edge so near to blue light. A solar cell's efficiency could be far from this one. That estimate is from r²SCAN's gaps with and without the coupling, in our DFT code.", "The remaining notes are on the crystal's structure and ground state.", "The earlier builds can't add it with PAW files that hold 4f electrons in the core. The two runs' gaps are 1.86 eV with the coupling and 2.36 eV without it, and the gap that is given adds that change to the ground state's own."]}, "run_times": {"this_property": ["Our DFT code, HSE06 single point with band energies (8 atoms, 54 k-points, bands at 7 k-points): 64 s on 16 vCPUs (Intel Xeon).", "Our DFT code, r²SCAN single point with independent-particle optics (8 atoms, 96 k-points, 24-point k-mesh for the optics, 75 bands, k·p interpolation between the k-points): 47 s on 4 vCPUs (Intel Xeon).", "Our DFT code, r²SCAN single point with independent-particle optics (8 atoms, 96 k-points, 1 k-point for the optics, 22 empty bands): 16 s on 4 vCPUs (Intel Xeon).", "Together these used 21 vCPU-minutes."]}}